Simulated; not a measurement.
{"material": "amorphous Si₀.₈Y₀.₂O₁.₆₃N₀.₁₈ on GaN", "family": "amorphous insulators on GaN and silicon carbide", "design": {"channel": "GaN", "host": "Si", "guest": "Y", "share": 0.2, "nitrogen": 0.1}, "what": "one periodic stack of amorphous Si₀.₈Y₀.₂O₁.₆₃N₀.₁₈ and GaN(0001), with two interfaces", "formula": "Ga120Y9H18N129O81Si36", "method": "Quenched from the melt with the learned potential PET-MAD, and partly relaxed in r²SCAN with the channel's inner planes held. The barriers use this stack's line-up, HSE06 edges for the channel, and dielectric-dependent PBE0 edges for the vibrating glass. The channel is two mirrored halves, whose backs are capped with hydrogen and face each other across a gap.", "check_against_measurements": {"summary": "Barriers for holes were compared with 18 photoemission values from three groups, mostly of simple oxides on GaN. A change of insulator within one group's values was 0.63 eV off, against 1.03 eV for predicting no change, but among the metal oxides alone it was hardly better than predicting no change. Barriers for electrons failed the same check (1.6 eV off, no better than no change), and oxynitrides, the interface's own dipole and the other properties are unchecked.", "properties": {"barrier for holes": {"bar": "missed, with an error in a change of 0.63 eV, where 0.5 was allowed and predicting no change gives 1.03", "least_change_taken_as_resolved": "0.65 eV"}}, "failed": {"barrier for electrons": "an error in a change of 1.63 eV, against a bar of 0.50 and 1.60 for predicting no change"}}, "known_limit": "Against 12 measured cases on GaN and SiC, ten of this method's conduction edges were within about 0.8 eV, as often high as low. MgO's was about 3 eV too low, and that of an oxide of Al and Ti 1.5 eV too high. So a change in the barrier for electrons between insulators was no better than predicting none.", "caveats": ["By our own rule, a cell is partly crystallised if its cations' strongest Bragg peak is over half a perfect crystal's. Glassy ones have 0.15 to 0.4 of it, and some lie between.", "The hybrid's gaps of these glasses can miss those of real films by about 2 eV either way. Silica's is 9.9 eV against a measured 8.9 (Afanas'ev and Stesmans, 2000), and MgO's barriers on GaN are 2.3 eV for holes and 0.1 for electrons, against a measured 1.2 and 2.8 (Supardan and colleagues, 2019)."], "against_photoemission": "This very pair wasn't compared. In the check's SiO₂ on GaN, the barrier for holes is within 0.1 eV of the median of 2 series of measurements (whose values span 1.2 eV). Nitrogen moves the valence edge, and this design may miss by another amount.", "quench_ps": 13.8, "partly_crystallised": false, "strongest_bragg_peak_of_the_cations": 0.178, "barriers_ev": {"electrons": 3.715, "holes": 0.694}, "r2scan_gap_at_one_k_point_ev": 1.38, "largest_force_left_ev_angstrom": 0.083, "structure_from_learned_potential": {"lattice_angstrom": [[9.567, 5.524, 0.0], [-9.567, 5.524, 0.0], [0.0, 0.0, 47.956]], "sites_fractional": [["Ga", 0.004, 0.4995, 0.5807], ["Ga", 0.1677, 0.8291, 0.5859], ["Ga", 0.9973, 0.998, 0.5868], ["Ga", 0.1644, 0.3285, 0.5832], ["Ga", 0.3347, 0.6663, 0.5884], ["Ga", 0.3306, 0.1668, 0.5852], ["Ga", 0.4945, 0.4947, 0.5871], ["Ga", 0.663, 0.8296, 0.5836], ["Ga", 0.5095, 0.999, 0.5855], ["Ga", 0.6689, 0.3381, 0.5844], ["Ga", 0.8338, 0.6681, 0.5823], ["Ga", 0.8318, 0.1666, 0.5802], ["N", 0.1716, 0.6674, 0.5713], ["N", 0.3375, 0.9993, 0.5746], ["N", 0.1614, 0.1602, 0.5712], ["N", 0.332, 0.4994, 0.5728], ["N", 0.4982, 0.8299, 0.5713], ["N", 0.4992, 0.3331, 0.5721], ["N", 0.6612, 0.6593, 0.5714], ["N", 0.831, 0.9975, 0.5713], ["N", 0.6651, 0.17, 0.5708], ["N", 0.8366, 0.5023, 0.5707], ["N", 0.005, 0.8355, 0.5718], ["N", 0.9997, 0.3313, 0.569], ["Ga", 0.169, 0.668, 0.5308], ["Ga", 0.3341, 1.0, 0.5319], ["Ga", 0.1654, 0.1652, 0.5308], ["Ga", 0.3338, 0.5011, 0.5316], ["Ga", 0.4992, 0.8324, 0.531], ["Ga", 0.4997, 0.3339, 0.5312], ["Ga", 0.6649, 0.6648, 0.5307], ["Ga", 0.8336, 0.9988, 0.5305], ["Ga", 0.6654, 0.167, 0.5302], ["Ga", 0.8334, 0.5001, 0.5301], ["Ga", 0.0018, 0.8346, 0.531], ["Ga", 0.0007, 0.3333, 0.5292], ["N", 0.0, 0.5, 0.5176], ["N", 0.1667, 0.8333, 0.5176], ["N", 0.0, 0.0, 0.5176], ["N", 0.1667, 0.3333, 0.5176], ["N", 0.3333, 0.6667, 0.5176], ["N", 0.3333, 0.1667, 0.5176], ["N", 0.5, 0.5, 0.5176], ["N", 0.6667, 0.8333, 0.5176], ["N", 0.5, 0.0, 0.5176], ["N", 0.6667, 0.3333, 0.5176], ["N", 0.8333, 0.6667, 0.5176], ["N", 0.8333, 0.1667, 0.5176], ["Ga", 0.0, 0.5, 0.4768], ["Ga", 0.1667, 0.8333, 0.4768], ["Ga", 0.0, 0.0, 0.4768], ["Ga", 0.1667, 0.3333, 0.4768], ["Ga", 0.3333, 0.6667, 0.4768], ["Ga", 0.3333, 0.1667, 0.4768], ["Ga", 0.5, 0.5, 0.4768], ["Ga", 0.6667, 0.8333, 0.4768], ["Ga", 0.5, 0.0, 0.4768], ["Ga", 0.6667, 0.3333, 0.4768], ["Ga", 0.8333, 0.6667, 0.4768], ["Ga", 0.8333, 0.1667, 0.4768], ["N", 0.1667, 0.6667, 0.4634], ["N", 0.3333, 1.0, 0.4634], ["N", 0.1667, 0.1667, 0.4634], ["N", 0.3333, 0.5, 0.4634], ["N", 0.5, 0.8333, 0.4634], ["N", 0.5, 0.3333, 0.4634], ["N", 0.6667, 0.6667, 0.4634], ["N", 0.8333, 1.0, 0.4634], ["N", 0.6667, 0.1667, 0.4634], ["N", 0.8333, 0.5, 0.4634], ["N", 0.0, 0.8333, 0.4634], ["N", 1.0, 0.3333, 0.4634], ["Ga", 0.1667, 0.6667, 0.4226], ["Ga", 0.3333, 1.0, 0.4226], ["Ga", 0.1667, 0.1667, 0.4226], ["Ga", 0.3333, 0.5, 0.4226], ["Ga", 0.5, 0.8333, 0.4226], ["Ga", 0.5, 0.3333, 0.4226], ["Ga", 0.6667, 0.6667, 0.4226], ["Ga", 0.8333, 1.0, 0.4226], ["Ga", 0.6667, 0.1667, 0.4226], ["Ga", 0.8333, 0.5, 0.4226], ["Ga", 0.0, 0.8333, 0.4226], ["Ga", 1.0, 0.3333, 0.4226], ["N", 0.0, 0.5, 0.4092], ["N", 0.1667, 0.8333, 0.4092], ["N", 0.0, 0.0, 0.4092], ["N", 0.1667, 0.3333, 0.4092], ["N", 0.3333, 0.6667, 0.4092], ["N", 0.3333, 0.1667, 0.4092], ["N", 0.5, 0.5, 0.4092], ["N", 0.6667, 0.8333, 0.4092], ["N", 0.5, 0.0, 0.4092], ["N", 0.6667, 0.3333, 0.4092], ["N", 0.8333, 0.6667, 0.4092], ["N", 0.8333, 0.1667, 0.4092], ["Ga", 0.0, 0.5, 0.3684], ["Ga", 0.1667, 0.8333, 0.3684], ["Ga", 0.0, 0.0, 0.3684], ["Ga", 0.1667, 0.3333, 0.3684], ["Ga", 0.3333, 0.6667, 0.3684], ["Ga", 0.3333, 0.1667, 0.3684], ["Ga", 0.5, 0.5, 0.3684], ["Ga", 0.6667, 0.8333, 0.3684], ["Ga", 0.5, 0.0, 0.3684], ["Ga", 0.6667, 0.3333, 0.3684], ["Ga", 0.8333, 0.6667, 0.3684], ["Ga", 0.8333, 0.1667, 0.3684], ["N", 0.1667, 0.6667, 0.3551], ["N", 0.3333, 1.0, 0.3551], ["N", 0.1667, 0.1667, 0.3551], ["N", 0.3333, 0.5, 0.3551], ["N", 0.5, 0.8333, 0.3551], ["N", 0.5, 0.3333, 0.3551], ["N", 0.6667, 0.6667, 0.3551], ["N", 0.8333, 1.0, 0.3551], ["N", 0.6667, 0.1667, 0.3551], ["N", 0.8333, 0.5, 0.3551], ["N", 0.0, 0.8333, 0.3551], ["N", 1.0, 0.3333, 0.3551], ["H", 0.3333, 1.0, 0.3338], ["H", 0.1667, 0.1667, 0.3338], ["H", 0.3333, 0.5, 0.3338], ["H", 0.5, 0.8333, 0.3338], ["H", 0.6667, 0.6667, 0.3338], ["H", 0.6667, 0.1667, 0.3338], ["H", 0.8333, 0.5, 0.3338], ["H", 0.0, 0.8333, 0.3338], ["H", 1.0, 0.3333, 0.3338], ["Ga", 0.0055, 0.502, 0.9982], ["Ga", 0.1811, 0.8469, 0.9983], ["Ga", 0.0078, 0.0064, 0.9988], ["Ga", 0.1726, 0.3371, 0.0011], ["Ga", 0.3337, 0.6659, 0.9989], ["Ga", 0.337, 0.1732, 0.002], ["Ga", 0.506, 0.5088, 0.9979], ["Ga", 0.6696, 0.8378, 0.001], ["Ga", 0.5053, 0.0054, 0.9993], ["Ga", 0.6721, 0.3393, 0.0067], ["Ga", 0.8391, 0.6754, 0.9975], ["Ga", 0.8416, 0.1714, 0.0023], ["N", 0.1681, 0.6717, 0.0116], ["N", 0.3447, 0.0106, 0.0145], ["N", 0.1684, 0.1705, 0.015], ["N", 0.3366, 0.5021, 0.0141], ["N", 0.5, 0.835, 0.0128], ["N", 0.5072, 0.3424, 0.0136], ["N", 0.6728, 0.6731, 0.0134], ["N", 0.8391, 0.0035, 0.0134], ["N", 0.674, 0.1717, 0.0137], ["N", 0.8407, 0.5072, 0.0121], ["N", 0.0091, 0.8396, 0.0116], ["N", 0.0054, 0.3375, 0.0139], ["Ga", 0.1673, 0.6679, 0.0531], ["Ga", 0.3345, 0.0008, 0.0544], ["Ga", 0.166, 0.1668, 0.0547], ["Ga", 0.334, 0.5003, 0.0541], ["Ga", 0.4993, 0.8326, 0.0537], ["Ga", 0.4993, 0.335, 0.0547], ["Ga", 0.6673, 0.667, 0.0537], ["Ga", 0.8347, 0.9997, 0.0543], ["Ga", 0.6668, 0.1654, 0.055], ["Ga", 0.8367, 0.5036, 0.0541], ["Ga", 0.0017, 0.8346, 0.0529], ["Ga", 0.0015, 0.3344, 0.0545], ["N", 0.0, 0.5, 0.0675], ["N", 0.1667, 0.8333, 0.0675], ["N", 0.0, 0.0, 0.0675], ["N", 0.1667, 0.3333, 0.0675], ["N", 0.3333, 0.6667, 0.0675], ["N", 0.3333, 0.1667, 0.0675], ["N", 0.5, 0.5, 0.0675], ["N", 0.6667, 0.8333, 0.0675], ["N", 0.5, 0.0, 0.0675], ["N", 0.6667, 0.3333, 0.0675], ["N", 0.8333, 0.6667, 0.0675], ["N", 0.8333, 0.1667, 0.0675], ["Ga", 0.0, 0.5, 0.1083], ["Ga", 0.1667, 0.8333, 0.1083], ["Ga", 0.0, 0.0, 0.1083], ["Ga", 0.1667, 0.3333, 0.1083], ["Ga", 0.3333, 0.6667, 0.1083], ["Ga", 0.3333, 0.1667, 0.1083], ["Ga", 0.5, 0.5, 0.1083], ["Ga", 0.6667, 0.8333, 0.1083], ["Ga", 0.5, 0.0, 0.1083], ["Ga", 0.6667, 0.3333, 0.1083], ["Ga", 0.8333, 0.6667, 0.1083], ["Ga", 0.8333, 0.1667, 0.1083], ["N", 0.1667, 0.6667, 0.1217], ["N", 0.3333, 1.0, 0.1217], ["N", 0.1667, 0.1667, 0.1217], ["N", 0.3333, 0.5, 0.1217], ["N", 0.5, 0.8333, 0.1217], ["N", 0.5, 0.3333, 0.1217], ["N", 0.6667, 0.6667, 0.1217], ["N", 0.8333, 1.0, 0.1217], ["N", 0.6667, 0.1667, 0.1217], ["N", 0.8333, 0.5, 0.1217], ["N", 0.0, 0.8333, 0.1217], ["N", 1.0, 0.3333, 0.1217], ["Ga", 0.1667, 0.6667, 0.1625], ["Ga", 0.3333, 1.0, 0.1625], ["Ga", 0.1667, 0.1667, 0.1625], ["Ga", 0.3333, 0.5, 0.1625], ["Ga", 0.5, 0.8333, 0.1625], ["Ga", 0.5, 0.3333, 0.1625], ["Ga", 0.6667, 0.6667, 0.1625], ["Ga", 0.8333, 1.0, 0.1625], ["Ga", 0.6667, 0.1667, 0.1625], ["Ga", 0.8333, 0.5, 0.1625], ["Ga", 0.0, 0.8333, 0.1625], ["Ga", 1.0, 0.3333, 0.1625], ["N", 0.0, 0.5, 0.1758], ["N", 0.1667, 0.8333, 0.1758], ["N", 0.0, 0.0, 0.1758], ["N", 0.1667, 0.3333, 0.1758], ["N", 0.3333, 0.6667, 0.1758], ["N", 0.3333, 0.1667, 0.1758], ["N", 0.5, 0.5, 0.1758], ["N", 0.6667, 0.8333, 0.1758], ["N", 0.5, 0.0, 0.1758], ["N", 0.6667, 0.3333, 0.1758], ["N", 0.8333, 0.6667, 0.1758], ["N", 0.8333, 0.1667, 0.1758], ["Ga", 0.0, 0.5, 0.2166], ["Ga", 0.1667, 0.8333, 0.2166], ["Ga", 0.0, 0.0, 0.2166], ["Ga", 0.1667, 0.3333, 0.2166], ["Ga", 0.3333, 0.6667, 0.2166], ["Ga", 0.3333, 0.1667, 0.2166], ["Ga", 0.5, 0.5, 0.2166], ["Ga", 0.6667, 0.8333, 0.2166], ["Ga", 0.5, 0.0, 0.2166], ["Ga", 0.6667, 0.3333, 0.2166], ["Ga", 0.8333, 0.6667, 0.2166], ["Ga", 0.8333, 0.1667, 0.2166], ["N", 0.1667, 0.6667, 0.23], ["N", 0.3333, 1.0, 0.23], ["N", 0.1667, 0.1667, 0.23], ["N", 0.3333, 0.5, 0.23], ["N", 0.5, 0.8333, 0.23], ["N", 0.5, 0.3333, 0.23], ["N", 0.6667, 0.6667, 0.23], ["N", 0.8333, 1.0, 0.23], ["N", 0.6667, 0.1667, 0.23], ["N", 0.8333, 0.5, 0.23], ["N", 0.0, 0.8333, 0.23], ["N", 1.0, 0.3333, 0.23], ["H", 0.3333, 1.0, 0.2512], ["H", 0.1667, 0.1667, 0.2512], ["H", 0.3333, 0.5, 0.2512], ["H", 0.5, 0.8333, 0.2512], ["H", 0.6667, 0.6667, 0.2512], ["H", 0.6667, 0.1667, 0.2512], ["H", 0.8333, 0.5, 0.2512], ["H", 0.0, 0.8333, 0.2512], ["H", 1.0, 0.3333, 0.2512], ["O", 0.3453, 0.8408, 0.9207], ["O", 0.8105, 0.2203, 0.7067], ["O", 0.259, 0.2472, 0.7221], ["O", 0.0255, 0.1768, 0.6952], ["Si", 0.9306, 0.3199, 0.8834], ["O", 0.0121, 0.4791, 0.6196], ["Y", 0.5225, 0.6686, 0.6559], ["N", 0.1643, 0.3353, 0.9577], ["O", 0.5065, 0.0022, 0.881], ["O", 0.7865, 0.0632, 0.6639], ["Si", 0.6518, 0.3088, 0.8181], ["O", 0.785, 0.6803, 0.7779], ["N", 0.8273, 0.9132, 0.7796], ["O", 0.4898, 0.3042, 0.6612], ["Si", 0.3804, 0.9667, 0.9423], ["Y", 0.6864, 0.7075, 0.9362], ["Si", 0.6149, 0.3452, 0.7568], ["O", 0.4557, 0.8682, 0.8239], ["Si", 0.3387, 0.5094, 0.9493], ["O", 0.9803, 0.698, 0.6835], ["O", 0.9802, 0.4422, 0.9615], ["O", 0.6902, 0.8844, 0.9622], ["Si", 0.813, 0.2587, 0.7396], ["O", 0.576, 0.7033, 0.8015], ["N", 0.4655, 0.3401, 0.8919], ["Si", 0.8346, 0.8062, 0.7535], ["O", 0.3174, 0.8308, 0.7306], ["Si", 0.5844, 0.4411, 0.8655], ["O", 0.6936, 0.0019, 0.9162], ["O", 0.04, 0.0512, 0.9612], ["O", 0.7805, 0.771, 0.8343], ["N", 0.4945, 0.5354, 0.9602], ["Si", 0.6702, 0.0452, 0.8844], ["O", 0.2705, 0.3238, 0.6677], ["O", 0.8396, 0.2054, 0.6195], ["O", 0.2351, 0.8229, 0.87], ["O", 0.952, 0.4742, 0.8787], ["O", 0.3078, 0.1938, 0.6215], ["O", 0.2455, 0.3599, 0.8719], ["O", 0.2488, 0.9072, 0.963], ["O", 0.9975, 0.6334, 0.8328], ["Si", 0.275, 0.8932, 0.7585], ["Si", 0.1322, 0.2627, 0.7899], ["O", 0.4421, 0.2626, 0.7622], ["O", 0.835, 0.137, 0.7538], ["Si", 0.899, 0.194, 0.6842], ["O", 0.2345, 0.5872, 0.7094], ["O", 0.1635, 0.7907, 0.6249], ["O", 0.5818, 0.9966, 0.621], ["O", 0.1986, 0.1664, 0.7778], ["Si", 0.1637, 0.3785, 0.8459], ["O", 0.2031, 0.5316, 0.8376], ["Si", 0.829, 0.0687, 0.7837], ["O", 0.9292, 0.4154, 0.7458], ["O", 0.8433, 0.1674, 0.9602], ["O", 0.9726, 0.1691, 0.7999], ["O", 0.9711, 0.3346, 0.6639], ["Si", 0.9971, 0.3204, 0.9476], ["Y", 0.9352, 0.5939, 0.6466], ["O", 0.6949, 0.3818, 0.6216], ["O", 0.462, 0.636, 0.7487], ["O", 0.6708, 0.3872, 0.789], ["O", 0.1173, 0.3076, 0.6202], ["Y", 0.2133, 0.7183, 0.8195], ["Si", 0.8202, 0.8178, 0.6349], ["Si", 0.3855, 0.4428, 0.8888], ["Si", 0.1836, 0.184, 0.9506], ["Si", 0.1835, 0.2012, 0.6913], ["O", 0.7111, 0.7753, 0.7299], ["O", 0.1935, 0.9417, 0.8281], ["Si", 0.8869, 0.5124, 0.8518], ["O", 0.7049, 0.0616, 0.8025], ["O", 0.8248, 0.6844, 0.9605], ["O", 0.5429, 0.5803, 0.6967], ["O", 0.4572, 0.4741, 0.6271], ["O", 0.409, 0.7288, 0.879], ["Si", 0.5316, 0.9844, 0.7991], ["O", 0.172, 0.0599, 0.6808], ["O", 0.8435, 0.6918, 0.6209], ["N", 0.2907, 0.8155, 0.6755], ["O", 0.5421, 0.341, 0.8372], ["O", 0.9461, 0.8074, 0.7324], ["Si", 0.3411, 0.1709, 0.9021], ["Si", 0.7021, 0.1032, 0.6413], ["Si", 0.3737, 0.8454, 0.8878], ["O", 0.7541, 0.4595, 0.6721], ["O", 0.5454, 0.1418, 0.8155], ["O", 0.3594, 0.515, 0.9153], ["Si", 0.1634, 0.9161, 0.8612], ["O", 0.0036, 0.285, 0.8578], ["Y", 0.7743, 0.6219, 0.7035], ["N", 0.2382, 0.0055, 0.7427], ["O", 0.998, 0.8372, 0.8691], ["O", 0.2106, 0.3038, 0.8207], ["O", 0.3115, 0.6418, 0.7878], ["Si", 0.2842, 0.1699, 0.7482], ["O", 0.3245, 0.2131, 0.966], ["O", 0.2998, 0.6216, 0.9616], ["O", 0.6732, 0.7987, 0.6213], ["O", 0.9501, 0.9623, 0.6241], ["O", 0.1583, 0.375, 0.7675], ["O", 0.762, 0.763, 0.6657], ["N", 0.7628, 0.5535, 0.8642], ["Y", 0.5598, 0.7702, 0.8487], ["O", 0.6559, 0.2278, 0.7476], ["Si", 0.333, 0.7492, 0.7032], ["O", 0.7131, 0.9684, 0.8622], ["Si", 0.6419, 0.3323, 0.6536], ["O", 0.3984, 0.0966, 0.9227], ["Si", 0.6849, 0.0198, 0.949], ["O", 0.7454, 0.7555, 0.891], ["O", 0.1581, 0.7507, 0.7733], ["O", 0.7954, 0.3654, 0.8343], ["Si", 0.4687, 0.7168, 0.7779], ["Y", 0.1493, 0.549, 0.7518], ["O", 0.5336, 0.8812, 0.772], ["N", 0.5384, 0.0215, 0.96], ["O", 0.9914, 0.3113, 0.9142], ["O", 0.4976, 0.7802, 0.7004], ["Si", 0.3722, 0.3181, 0.6437], ["Si", 0.548, 0.6872, 0.72], ["O", 0.6689, 0.47, 0.7356], ["Si", 0.9981, 0.3342, 0.6312], ["N", 0.3549, 0.6928, 0.6276], ["Si", 0.2798, 0.7718, 0.6427], ["O", 0.3901, 0.9867, 0.7832], ["O", 0.2608, 0.0725, 0.8747], ["Y", 0.3373, 0.1382, 0.8108], ["O", 0.7642, 0.2135, 0.8839], ["O", 0.5117, 0.5439, 0.8656], ["Si", 0.749, 0.7666, 0.8007], ["O", 0.6482, 0.1914, 0.6583], ["Si", 0.8287, 0.7356, 0.866], ["Y", 0.1411, 0.8846, 0.7024], ["O", 0.2167, 0.1858, 0.9175]]}, "structure_after_r2scan": {"lattice_angstrom": [[9.567, 5.524, 0.0], [-9.567, 5.524, 0.0], [0.0, 0.0, 47.956]], "sites_fractional": [["Ga", 0.0024, 0.4973, 0.5814], ["Ga", 0.1655, 0.8266, 0.5861], ["Ga", 0.994, 0.9946, 0.5875], ["Ga", 0.1622, 0.326, 0.5835], ["Ga", 0.3329, 0.6643, 0.5883], ["Ga", 0.3282, 0.1639, 0.5855], ["Ga", 0.4919, 0.4918, 0.5877], ["Ga", 0.6603, 0.827, 0.584], ["Ga", 0.5075, 0.9962, 0.5854], ["Ga", 0.666, 0.3352, 0.5846], ["Ga", 0.8313, 0.6653, 0.583], ["Ga", 0.8296, 0.1643, 0.5806], ["N", 0.1692, 0.6647, 0.5713], ["N", 0.3357, 0.9969, 0.5745], ["N", 0.1589, 0.1575, 0.5715], ["N", 0.3302, 0.4967, 0.5729], ["N", 0.4965, 0.8276, 0.5711], ["N", 0.4966, 0.3308, 0.5722], ["N", 0.6593, 0.6568, 0.5716], ["N", 0.8289, 0.9955, 0.5716], ["N", 0.6636, 0.1681, 0.5708], ["N", 0.8348, 0.5, 0.5711], ["N", 0.0026, 0.8331, 0.5721], ["N", 0.9977, 0.3293, 0.5692], ["Ga", 0.1686, 0.6674, 0.531], ["Ga", 0.3339, 0.9996, 0.5321], ["Ga", 0.165, 0.1648, 0.5311], ["Ga", 0.3337, 0.5008, 0.5318], ["Ga", 0.499, 0.8321, 0.531], ["Ga", 0.4993, 0.3339, 0.5314], ["Ga", 0.6646, 0.6644, 0.531], ["Ga", 0.8333, 0.9986, 0.5308], ["Ga", 0.6653, 0.1669, 0.5304], ["Ga", 0.8333, 0.5001, 0.5305], ["Ga", 0.0014, 0.8344, 0.5313], ["Ga", 0.0005, 0.3332, 0.5295], ["N", 0.0, 0.5, 0.5176], ["N", 0.1667, 0.8333, 0.5176], ["N", 0.0, 0.0, 0.5176], ["N", 0.1667, 0.3333, 0.5176], ["N", 0.3333, 0.6667, 0.5176], ["N", 0.3333, 0.1667, 0.5176], ["N", 0.5, 0.5, 0.5176], ["N", 0.6667, 0.8333, 0.5176], ["N", 0.5, 0.0, 0.5176], ["N", 0.6667, 0.3333, 0.5176], ["N", 0.8333, 0.6667, 0.5176], ["N", 0.8333, 0.1667, 0.5176], ["Ga", 0.0, 0.5, 0.4768], ["Ga", 0.1667, 0.8333, 0.4768], ["Ga", 0.0, 0.0, 0.4768], ["Ga", 0.1667, 0.3333, 0.4768], ["Ga", 0.3333, 0.6667, 0.4768], ["Ga", 0.3333, 0.1667, 0.4768], ["Ga", 0.5, 0.5, 0.4768], ["Ga", 0.6667, 0.8333, 0.4768], ["Ga", 0.5, 0.0, 0.4768], ["Ga", 0.6667, 0.3333, 0.4768], ["Ga", 0.8333, 0.6667, 0.4768], ["Ga", 0.8333, 0.1667, 0.4768], ["N", 0.1667, 0.6667, 0.4634], ["N", 0.3333, 1.0, 0.4634], ["N", 0.1667, 0.1667, 0.4634], ["N", 0.3333, 0.5, 0.4634], ["N", 0.5, 0.8333, 0.4634], ["N", 0.5, 0.3333, 0.4634], ["N", 0.6667, 0.6667, 0.4634], ["N", 0.8333, 1.0, 0.4634], ["N", 0.6667, 0.1667, 0.4634], ["N", 0.8333, 0.5, 0.4634], ["N", 0.0, 0.8333, 0.4634], ["N", 1.0, 0.3333, 0.4634], ["Ga", 0.1667, 0.6667, 0.4226], ["Ga", 0.3333, 1.0, 0.4226], ["Ga", 0.1667, 0.1667, 0.4226], ["Ga", 0.3333, 0.5, 0.4226], ["Ga", 0.5, 0.8333, 0.4226], ["Ga", 0.5, 0.3333, 0.4226], ["Ga", 0.6667, 0.6667, 0.4226], ["Ga", 0.8333, 1.0, 0.4226], ["Ga", 0.6667, 0.1667, 0.4226], ["Ga", 0.8333, 0.5, 0.4226], ["Ga", 0.0, 0.8333, 0.4226], ["Ga", 1.0, 0.3333, 0.4226], ["N", 0.0, 0.5, 0.4092], ["N", 0.1667, 0.8333, 0.4092], ["N", 0.0, 0.0, 0.4092], ["N", 0.1667, 0.3333, 0.4092], ["N", 0.3333, 0.6667, 0.4092], ["N", 0.3333, 0.1667, 0.4092], ["N", 0.5, 0.5, 0.4092], ["N", 0.6667, 0.8333, 0.4092], ["N", 0.5, 0.0, 0.4092], ["N", 0.6667, 0.3333, 0.4092], ["N", 0.8333, 0.6667, 0.4092], ["N", 0.8333, 0.1667, 0.4092], ["Ga", 0.0, 0.5, 0.3684], ["Ga", 0.1667, 0.8333, 0.3684], ["Ga", 0.0, 0.0, 0.3684], ["Ga", 0.1667, 0.3333, 0.3684], ["Ga", 0.3333, 0.6667, 0.3684], ["Ga", 0.3333, 0.1667, 0.3684], ["Ga", 0.5, 0.5, 0.3684], ["Ga", 0.6667, 0.8333, 0.3684], ["Ga", 0.5, 0.0, 0.3684], ["Ga", 0.6667, 0.3333, 0.3684], ["Ga", 0.8333, 0.6667, 0.3684], ["Ga", 0.8333, 0.1667, 0.3684], ["N", 0.1667, 0.6667, 0.3551], ["N", 0.3333, 1.0, 0.3551], ["N", 0.1667, 0.1667, 0.3551], ["N", 0.3333, 0.5, 0.3551], ["N", 0.5, 0.8333, 0.3551], ["N", 0.5, 0.3333, 0.3551], ["N", 0.6667, 0.6667, 0.3551], ["N", 0.8333, 1.0, 0.3551], ["N", 0.6667, 0.1667, 0.3551], ["N", 0.8333, 0.5, 0.3551], ["N", 0.0, 0.8333, 0.3551], ["N", 1.0, 0.3333, 0.3551], ["H", 0.3333, 1.0, 0.3338], ["H", 0.1667, 0.1667, 0.3338], ["H", 0.3333, 0.5, 0.3338], ["H", 0.5, 0.8333, 0.3338], ["H", 0.6667, 0.6667, 0.3338], ["H", 0.6667, 0.1667, 0.3338], ["H", 0.8333, 0.5, 0.3338], ["H", 0.0, 0.8333, 0.3338], ["H", 1.0, 0.3333, 0.3338], ["Ga", 0.0019, 0.4988, 0.9984], ["Ga", 0.1765, 0.8431, 0.9985], ["Ga", 0.0038, 0.0036, 0.9994], ["Ga", 0.1686, 0.3342, 0.0009], ["Ga", 0.3302, 0.6626, 0.9988], ["Ga", 0.3333, 0.1711, 0.0018], ["Ga", 0.5019, 0.5066, 0.9982], ["Ga", 0.6659, 0.8355, 0.0012], ["Ga", 0.4999, 0.0025, 0.9991], ["Ga", 0.6692, 0.337, 0.0062], ["Ga", 0.8348, 0.6732, 0.9974], ["Ga", 0.8371, 0.168, 0.0021], ["N", 0.1651, 0.6688, 0.0118], ["N", 0.3405, 0.0083, 0.0144], ["N", 0.1656, 0.1688, 0.0152], ["N", 0.3322, 0.4993, 0.0143], ["N", 0.4963, 0.8328, 0.0129], ["N", 0.5039, 0.3395, 0.0135], ["N", 0.6691, 0.6712, 0.0136], ["N", 0.8356, 0.0014, 0.0137], ["N", 0.6701, 0.169, 0.0136], ["N", 0.8378, 0.5053, 0.0121], ["N", 0.0055, 0.837, 0.0118], ["N", 0.0016, 0.334, 0.014], ["Ga", 0.1669, 0.6674, 0.053], ["Ga", 0.3341, 0.0007, 0.0543], ["Ga", 0.1658, 0.1669, 0.0547], ["Ga", 0.3332, 0.5, 0.0541], ["Ga", 0.4987, 0.8324, 0.0536], ["Ga", 0.4988, 0.3346, 0.0545], ["Ga", 0.6668, 0.6669, 0.0537], ["Ga", 0.8342, 0.9996, 0.0543], ["Ga", 0.6664, 0.1652, 0.0548], ["Ga", 0.8362, 0.5033, 0.054], ["Ga", 0.0011, 0.834, 0.0529], ["Ga", 0.0012, 0.3339, 0.0544], ["N", 0.0, 0.5, 0.0675], ["N", 0.1667, 0.8333, 0.0675], ["N", 0.0, 0.0, 0.0675], ["N", 0.1667, 0.3333, 0.0675], ["N", 0.3333, 0.6667, 0.0675], ["N", 0.3333, 0.1667, 0.0675], ["N", 0.5, 0.5, 0.0675], ["N", 0.6667, 0.8333, 0.0675], ["N", 0.5, 0.0, 0.0675], ["N", 0.6667, 0.3333, 0.0675], ["N", 0.8333, 0.6667, 0.0675], ["N", 0.8333, 0.1667, 0.0675], ["Ga", 0.0, 0.5, 0.1083], ["Ga", 0.1667, 0.8333, 0.1083], ["Ga", 0.0, 0.0, 0.1083], ["Ga", 0.1667, 0.3333, 0.1083], ["Ga", 0.3333, 0.6667, 0.1083], ["Ga", 0.3333, 0.1667, 0.1083], ["Ga", 0.5, 0.5, 0.1083], ["Ga", 0.6667, 0.8333, 0.1083], ["Ga", 0.5, 0.0, 0.1083], ["Ga", 0.6667, 0.3333, 0.1083], ["Ga", 0.8333, 0.6667, 0.1083], ["Ga", 0.8333, 0.1667, 0.1083], ["N", 0.1667, 0.6667, 0.1217], ["N", 0.3333, 1.0, 0.1217], ["N", 0.1667, 0.1667, 0.1217], ["N", 0.3333, 0.5, 0.1217], ["N", 0.5, 0.8333, 0.1217], ["N", 0.5, 0.3333, 0.1217], ["N", 0.6667, 0.6667, 0.1217], ["N", 0.8333, 1.0, 0.1217], ["N", 0.6667, 0.1667, 0.1217], ["N", 0.8333, 0.5, 0.1217], ["N", 0.0, 0.8333, 0.1217], ["N", 1.0, 0.3333, 0.1217], ["Ga", 0.1667, 0.6667, 0.1625], ["Ga", 0.3333, 1.0, 0.1625], ["Ga", 0.1667, 0.1667, 0.1625], ["Ga", 0.3333, 0.5, 0.1625], ["Ga", 0.5, 0.8333, 0.1625], ["Ga", 0.5, 0.3333, 0.1625], ["Ga", 0.6667, 0.6667, 0.1625], ["Ga", 0.8333, 1.0, 0.1625], ["Ga", 0.6667, 0.1667, 0.1625], ["Ga", 0.8333, 0.5, 0.1625], ["Ga", 0.0, 0.8333, 0.1625], ["Ga", 1.0, 0.3333, 0.1625], ["N", 0.0, 0.5, 0.1758], ["N", 0.1667, 0.8333, 0.1758], ["N", 0.0, 0.0, 0.1758], ["N", 0.1667, 0.3333, 0.1758], ["N", 0.3333, 0.6667, 0.1758], ["N", 0.3333, 0.1667, 0.1758], ["N", 0.5, 0.5, 0.1758], ["N", 0.6667, 0.8333, 0.1758], ["N", 0.5, 0.0, 0.1758], ["N", 0.6667, 0.3333, 0.1758], ["N", 0.8333, 0.6667, 0.1758], ["N", 0.8333, 0.1667, 0.1758], ["Ga", 0.0, 0.5, 0.2166], ["Ga", 0.1667, 0.8333, 0.2166], ["Ga", 0.0, 0.0, 0.2166], ["Ga", 0.1667, 0.3333, 0.2166], ["Ga", 0.3333, 0.6667, 0.2166], ["Ga", 0.3333, 0.1667, 0.2166], ["Ga", 0.5, 0.5, 0.2166], ["Ga", 0.6667, 0.8333, 0.2166], ["Ga", 0.5, 0.0, 0.2166], ["Ga", 0.6667, 0.3333, 0.2166], ["Ga", 0.8333, 0.6667, 0.2166], ["Ga", 0.8333, 0.1667, 0.2166], ["N", 0.1667, 0.6667, 0.23], ["N", 0.3333, 1.0, 0.23], ["N", 0.1667, 0.1667, 0.23], ["N", 0.3333, 0.5, 0.23], ["N", 0.5, 0.8333, 0.23], ["N", 0.5, 0.3333, 0.23], ["N", 0.6667, 0.6667, 0.23], ["N", 0.8333, 1.0, 0.23], ["N", 0.6667, 0.1667, 0.23], ["N", 0.8333, 0.5, 0.23], ["N", 0.0, 0.8333, 0.23], ["N", 1.0, 0.3333, 0.23], ["H", 0.3333, 1.0, 0.2512], ["H", 0.1667, 0.1667, 0.2512], ["H", 0.3333, 0.5, 0.2512], ["H", 0.5, 0.8333, 0.2512], ["H", 0.6667, 0.6667, 0.2512], ["H", 0.6667, 0.1667, 0.2512], ["H", 0.8333, 0.5, 0.2512], ["H", 0.0, 0.8333, 0.2512], ["H", 1.0, 0.3333, 0.2512], ["O", 0.3387, 0.8262, 0.9215], ["O", 0.8075, 0.2157, 0.7068], ["O", 0.2452, 0.2317, 0.7233], ["O", 0.0172, 0.1629, 0.6955], ["Si", 0.9076, 0.3028, 0.8841], ["O", 0.0108, 0.4756, 0.6203], ["Y", 0.5134, 0.6599, 0.6565], ["N", 0.1557, 0.3279, 0.9578], ["O", 0.4873, 0.9836, 0.8811], ["O", 0.7807, 0.0564, 0.6641], ["Si", 0.6361, 0.2886, 0.8179], ["O", 0.7635, 0.6554, 0.7787], ["N", 0.8077, 0.8895, 0.7801], ["O", 0.4854, 0.2989, 0.6619], ["Si", 0.3693, 0.9555, 0.9418], ["Y", 0.6743, 0.6987, 0.9359], ["Si", 0.5979, 0.3232, 0.7562], ["O", 0.4348, 0.8487, 0.8248], ["Si", 0.3321, 0.502, 0.9492], ["O", 0.9655, 0.6925, 0.6839], ["O", 0.9724, 0.4349, 0.9621], ["O", 0.6804, 0.8783, 0.9627], ["Si", 0.7929, 0.2342, 0.7402], ["O", 0.5569, 0.6821, 0.8024], ["N", 0.4423, 0.3237, 0.8904], ["Si", 0.8141, 0.782, 0.7544], ["O", 0.3103, 0.8314, 0.7297], ["Si", 0.564, 0.4241, 0.8643], ["O", 0.6787, 0.9877, 0.9164], ["O", 0.0304, 0.0445, 0.962], ["O", 0.762, 0.7522, 0.8347], ["N", 0.4868, 0.5279, 0.9607], ["Si", 0.6521, 0.0317, 0.8847], ["O", 0.263, 0.3118, 0.6685], ["O", 0.8371, 0.2029, 0.6199], ["O", 0.2125, 0.8064, 0.8725], ["O", 0.9335, 0.4579, 0.8788], ["O", 0.3049, 0.1861, 0.622], ["O", 0.2208, 0.3587, 0.8736], ["O", 0.2396, 0.8964, 0.9631], ["O", 0.9767, 0.6228, 0.8337], ["Si", 0.26, 0.8774, 0.759], ["Si", 0.1135, 0.2415, 0.7912], ["O", 0.4268, 0.2433, 0.7626], ["O", 0.8075, 0.1051, 0.7527], ["Si", 0.8941, 0.1856, 0.6846], ["O", 0.206, 0.5734, 0.7124], ["O", 0.1603, 0.7871, 0.6246], ["O", 0.5816, 0.9927, 0.6204], ["O", 0.1864, 0.1501, 0.78], ["Si", 0.1302, 0.3543, 0.8467], ["O", 0.151, 0.4988, 0.8369], ["Si", 0.8081, 0.0441, 0.7831], ["O", 0.9054, 0.3859, 0.7503], ["O", 0.8333, 0.16, 0.9604], ["O", 0.9511, 0.1476, 0.7992], ["O", 0.9689, 0.3271, 0.6645], ["Si", 0.9871, 0.313, 0.9477], ["Y", 0.932, 0.5891, 0.6478], ["O", 0.6884, 0.3752, 0.6218], ["O", 0.4405, 0.6106, 0.7496], ["O", 0.6579, 0.362, 0.7883], ["O", 0.1147, 0.3032, 0.6205], ["Y", 0.1925, 0.6976, 0.8203], ["Si", 0.8118, 0.8093, 0.6354], ["Si", 0.3681, 0.4317, 0.8878], ["Si", 0.1731, 0.1754, 0.9505], ["Si", 0.1759, 0.1883, 0.6921], ["O", 0.6899, 0.7515, 0.7308], ["O", 0.1741, 0.9182, 0.8286], ["Si", 0.8683, 0.4961, 0.8518], ["O", 0.6839, 0.0367, 0.8021], ["O", 0.8146, 0.6814, 0.9607], ["O", 0.5268, 0.5631, 0.6966], ["O", 0.4502, 0.4659, 0.6276], ["O", 0.3841, 0.708, 0.8777], ["Si", 0.511, 0.9619, 0.7996], ["O", 0.1678, 0.0488, 0.6814], ["O", 0.8388, 0.6854, 0.6216], ["N", 0.2705, 0.7911, 0.6757], ["O", 0.5254, 0.3242, 0.8362], ["O", 0.9261, 0.7845, 0.7333], ["Si", 0.3209, 0.1552, 0.9011], ["Si", 0.6989, 0.0982, 0.6413], ["Si", 0.3547, 0.8269, 0.888], ["O", 0.7501, 0.4492, 0.6724], ["O", 0.5297, 0.1211, 0.8167], ["O", 0.3569, 0.5084, 0.9154], ["Si", 0.1414, 0.897, 0.8617], ["O", 0.9732, 0.2535, 0.8596], ["Y", 0.758, 0.6059, 0.7039], ["N", 0.2142, 0.9862, 0.7447], ["O", 0.9771, 0.8216, 0.8702], ["O", 0.183, 0.2811, 0.8228], ["O", 0.2913, 0.6121, 0.7903], ["Si", 0.2672, 0.1523, 0.7497], ["O", 0.3143, 0.203, 0.9656], ["O", 0.2928, 0.6133, 0.962], ["O", 0.665, 0.7891, 0.6214], ["O", 0.941, 0.9551, 0.6244], ["O", 0.1439, 0.3517, 0.7681], ["O", 0.7511, 0.754, 0.6661], ["N", 0.7421, 0.5347, 0.8646], ["Y", 0.5466, 0.7583, 0.8491], ["O", 0.6338, 0.2031, 0.746], ["Si", 0.3124, 0.7314, 0.7046], ["O", 0.6981, 0.9575, 0.8627], ["Si", 0.6362, 0.3243, 0.6538], ["O", 0.3776, 0.0792, 0.9215], ["Si", 0.674, 0.0122, 0.9489], ["O", 0.7219, 0.737, 0.8906], ["O", 0.1484, 0.731, 0.7733], ["O", 0.7791, 0.3482, 0.8345], ["Si", 0.446, 0.6899, 0.7791], ["Y", 0.1245, 0.5221, 0.7545], ["O", 0.5061, 0.8533, 0.7729], ["N", 0.529, 0.0174, 0.9597], ["O", 0.9744, 0.3, 0.9147], ["O", 0.4746, 0.7558, 0.7017], ["Si", 0.3661, 0.3096, 0.6444], ["Si", 0.5269, 0.6637, 0.7209], ["O", 0.6527, 0.4499, 0.7354], ["Si", 0.9963, 0.3303, 0.6318], ["N", 0.3519, 0.6882, 0.6273], ["Si", 0.2722, 0.7622, 0.6426], ["O", 0.3741, 0.9705, 0.7838], ["O", 0.239, 0.0577, 0.8738], ["Y", 0.3213, 0.1169, 0.8124], ["O", 0.7401, 0.2005, 0.8858], ["O", 0.4908, 0.5268, 0.8638], ["Si", 0.7291, 0.7436, 0.8012], ["O", 0.6388, 0.1812, 0.6582], ["Si", 0.8088, 0.7164, 0.8661], ["Y", 0.1298, 0.8719, 0.7035], ["O", 0.1996, 0.172, 0.9174]]}, "definitions": "The barrier for holes is the channel's valence edge less the insulator's, and that for electrons is the insulator's conduction edge less the channel's. By our own rule, the glass's valence edge passes over one filled level for every 20 anions, which in oxides usually puts it 0.2 to 0.7 eV under the highest, and with nitrogen can put it further. Its conduction edge passes over up to as many empty levels that are spread over fewer than ten atoms.", "run_times": ["r²SCAN and HSE06 on the channel's crystal (4 atoms): 11 s on 16 vCPUs (Intel Xeon).", "melt, quench and vibrations of the glass with PET-MAD, 6 runs (112 atoms): 1,981 to 2,638 s each on 4 vCPUs (AMD EPYC).", "r²SCAN relaxation of the glass in the DFT code, 6 runs (112 atoms): 280 to 476 s each on 16 vCPUs (Intel Xeon).", "levels of the glass in the DFT code, once with HSE06 and twice with dielectric-dependent PBE0, 6 runs (112 atoms): 243 to 401 s each on 16 vCPUs (Intel Xeon).", "melt and quench of the insulator on the channel with PET-MAD, 10 runs (303 atoms): 798 to 1,697 s each on 16 vCPUs (AMD EPYC, Intel Xeon).", "r²SCAN relaxation of the stack in the DFT code, 10 runs (393 atoms): 479 to 1,305 s each on 16 vCPUs (Intel Xeon)."]}